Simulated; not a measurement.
{"formula": "Ti5Co", "space_group": "Cmcm", "property": "Bader charges", "method": {"name": "r²SCAN, with Bader's analysis of the density", "program": "our DFT code", "known_error": "In our tests on over 100 crystals, our DFT code's and VASP's mean charges of an element differed by 0.01 e in the median, and by about 0.3 e at most, in perchlorates, where our DFT code's match a calculation with all the electrons."}, "notes": ["Sites are numbered by element in the order of the structure's list, and are given only where an element's atoms differ by 0.05 e or more.", "A Bader charge is not an oxidation state: in a salt it's usually smaller, and in an alloy it also counts how the atoms share the space.", "Our own script averages the atoms' charges, and gives any maximum of the density on a bond between two like atoms of a non-metal or metalloid to those atoms.", "Electrons between the atoms, as in an electride, count as an atom's unless the density has a maximum there.", "The remaining notes are on the crystal's structure and ground state.", "r²SCAN puts the magnetic metals Cr, Fe and Co too low in energy beside many of their compounds, so one that has been made can seem unstable, most of all where that element is among its competing phases."], "values": {"mean_charges_e": {"Ti": 0.45, "Co": -2.24}, "charges_of_unlike_sites_e": {"Ti1": 0.34, "Ti2": 0.55, "Ti3": 0.4}, "mean_basin_volumes_Å3": {"Ti": 14.7, "Co": 21.9}}, "structure": {"cell": {"a": 5.442, "b": 8.091, "c": 8.665}, "sites": [["Ti", "4a", 0, 0, 0], ["Ti", "8f", 0, 0.3434, 0.0617], ["Ti", "8g", 0.2374, 0.611, 0.25], ["Co", "4c", 0, 0.8582, 0.25]], "relaxed_in": "r²SCAN", "starting_structure": "a calculated one from the Open Quantum Materials Database"}, "ground_state": {"method": "r²SCAN", "program": "our DFT code", "energy_above_hull_meV_per_atom": 93, "magnetic_order": "none"}, "run_times": {"this_property": ["Our DFT code, r²SCAN single point with Bader charges (12 atoms, 500 k-points): 32 s on 16 vCPUs (AMD EPYC)."]}}